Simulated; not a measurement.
{"material": "amorphous SiO₂/largely crystalline HfO₂ with an oxide layer of 50% Ga and 50% V", "family": "dipole layers between amorphous silica and largely crystalline hafnia", "design": {"dopant": "V", "codopant": "Ga", "share": 50}, "added_cations_1e14_per_cm2": {"Ga": 3.63, "V": 3.63}, "method": "Learned potentials made this structure. NEP89 quenched the two films, and PET-MAD relaxed them, and then, with every mass set to 25 u, melted the middle of the stack at 5000 K, held it at 3200 K for 4.5 ps, cooled it to 1400 K in 9 ps and then to 100 K, and relaxed it. r²SCAN at 500 eV (PAW, Γ point, dipole correction) then relaxed it for up to 12 steps, towards 0.12 eV/Å. Atoms tagged 0 stayed where the potentials put them, and those tagged 2 moved as one body. The undoped stacks' and crystalline oxides' values were calculated beforehand in the DFT code, with the same PAW files. A threshold shift is the vacuum step of a blank, which is the same stack with a layer of HfO₂, less this stack's.", "check_against_measurements": "This method missed its check: for six elements, differences between mean shifts were 0.32 V off, where 0.25 was allowed and predicting no change gives 0.44. That supports a large change's direction, and not its size. The other quantities are unchecked. No measured shift was compared for Ga. No measured shift was compared for V.", "limits": "There is no silicon channel, gate metal or fixed charge, and the layer was put at the interface by hand. The potentials have no explicit long-range electrostatics. PET-MAD's energies favour large dipoles more than r²SCAN's do, so it probably exaggerates differences between layers. The slab's free faces can set its gap. The melt's height is fixed by an assumed volume for each oxide, which the added thickness mostly repeats.", "note": "This is one small glass. Its step scatters from glass to glass by 0.6 to 1.2 V, depending on the layer, so only the mean of many is a prediction. A state's shares are as the DFT code divides it among the atoms, and another division would give other shares.", "zero_of_the_shifts": "The blank only adds HfO₂ to HfO₂, which should shift nothing, yet its vacuum step lies 0.26 ± 0.05 V from that of the stack with no layer, for an unknown cause. So the zero of these shifts is unsure by about that much, and those from the blank were mostly more negative than the measured ones. This layer's mean shift is negative from the blank and positive from the stack with no layer, so the calculation doesn't show which way it moves a threshold.", "threshold_shift_of_all_cells_V": {"mean": -0.063, "standard_error": 0.073, "cells": 124, "mean_from_the_stack_with_no_layer": 0.216}, "r2SCAN": {"vacuum_step_hafnia_less_silica_eV": -2.136, "slab_gap_eV": 2.226, "highest_filled_state_shares": {"O": 0.94, "Si": 0.0, "Hf": 0.05, "V": 0.01, "Ga": 0.0}, "lowest_empty_state_shares": {"O": 0.28, "Si": 0.0, "Hf": 0.03, "V": 0.68, "Ga": 0.01}, "threshold_shift_V": 1.369, "largest_force_left_eV_per_angstrom": 0.082, "dopants": {"Ga": {"effective_coordination_number": 3.95, "oxygen_bond_angstrom": 1.861, "share_of_its_oxygens_on_Si": 0.27, "share_of_its_oxygens_on_Hf": 0.47}, "V": {"effective_coordination_number": 3.72, "oxygen_bond_angstrom": 1.72, "share_of_its_oxygens_on_Si": 0.0, "share_of_its_oxygens_on_Hf": 0.62}}, "Si_O_Si_bridges": 45, "oxygens_on_one_Si": 6, "O_O_bonds": 0}, "structure_from_the_learned_potentials": {"cell_angstrom": [10.5, 10.5, 29.0], "elements": "O Si Si O O Si Si O O Si O O O O O O Si Si O O O O O Si O O O O O Si O O Si Si Si O O O O O Si O Si O O Si O Si O O O O O O Si Si Si O Si O Si O O O O O Si Si Si O O O O O Hf O O O O O Hf O Hf O Hf O O O O Hf O O O O O Hf O Hf Hf O Hf O O Hf Hf O O O O Hf O O Hf O O Hf Hf O Hf Hf O Hf Hf O O O Hf O O O O Hf O Hf O O Hf Hf O O O O O O O O O V O O V O O O O O O V O Ga O Ga O O O V Ga Ga", "tags": "100010010110110111110011000011111010011100101100100110011100101100100111222212212121221211222221122221211212112212211212111111212112211222111111111111111111111111111111", "positions_angstrom": [[0.312, 3.365, 12.426], [0.858, 0.258, 6.415], [0.683, 7.931, 6.068], [0.767, 7.976, 7.698], [5.791, 3.671, 11.722], [5.648, 7.048, 6.322], [1.409, 3.101, 6.48], [4.81, 5.745, 12.714], [6.904, 7.275, 5.27], [2.853, 1.017, 11.665], [0.503, 7.628, 11.522], [8.52, 2.298, 7.943], [0.604, 10.4, 15.242], [6.667, 1.303, 12.544], [2.857, 6.079, 7.787], [2.19, 10.353, 12.576], [3.359, 6.274, 13.149], [6.694, 2.89, 12.837], [9.42, 5.28, 11.259], [2.124, 8.645, 9.766], [10.346, 3.455, 6.222], [1.143, 9.414, 5.533], [2.849, 2.423, 12.53], [9.84, 8.73, 11.237], [4.306, 6.373, 5.666], [8.108, 4.556, 6.721], [7.948, 8.412, 7.354], [8.141, 2.042, 5.47], [8.523, 7.857, 10.945], [7.709, 2.623, 9.332], [8.838, 2.838, 10.494], [2.026, 5.985, 10.156], [5.494, 5.243, 11.343], [8.178, 8.204, 5.734], [5.213, 0.693, 9.685], [1.36, 10.481, 7.938], [1.685, 6.778, 5.54], [2.061, 1.514, 10.3], [4.095, 1.411, 8.672], [2.964, 7.456, 12.101], [8.206, 0.493, 6.023], [6.148, 6.028, 7.47], [9.355, 3.741, 11.773], [6.993, 0.261, 7.118], [2.312, 5.021, 13.128], [1.947, 7.44, 10.85], [1.627, 2.932, 8.068], [8.802, 3.104, 6.546], [10.166, 9.478, 9.8], [5.395, 8.51, 7.051], [6.852, 3.969, 8.972], [5.879, 9.752, 9.181], [4.635, 5.774, 10.047], [9.749, 0.4, 6.538], [2.838, 5.842, 6.193], [2.777, 2.331, 9.087], [8.333, 6.291, 10.6], [6.896, 5.967, 11.194], [6.639, 9.308, 7.787], [1.596, 1.596, 5.847], [1.774, 3.469, 13.178], [2.412, 4.269, 5.908], [9.86, 9.62, 12.582], [6.573, 1.582, 9.771], [9.667, 7.594, 5.544], [8.064, 9.692, 5.028], [3.241, 5.389, 9.271], [0.899, 9.18, 8.789], [7.376, 5.182, 8.039], [8.354, 6.074, 8.977], [4.35, 0.575, 11.09], [3.382, 3.79, 9.462], [4.518, 6.654, 22.16], [4.188, 8.403, 23.971], [3.039, 10.154, 23.545], [6.997, 4.904, 23.925], [9.371, 3.239, 17.549], [9.441, 8.406, 23.968], [7.039, 10.157, 21.965], [7.441, 5.063, 15.961], [0.376, 1.404, 22.439], [5.176, 9.916, 14.699], [5.632, 4.903, 22.446], [8.349, 8.775, 19.834], [3.042, 3.153, 23.543], [1.744, 4.909, 23.921], [0.834, 4.849, 20.339], [7.045, 6.648, 21.963], [0.781, 1.459, 20.251], [4.435, 8.783, 18.763], [4.515, 3.154, 22.152], [4.514, 10.156, 22.16], [9.767, 6.657, 22.155], [1.743, 1.404, 23.911], [9.44, 4.909, 23.971], [1.694, 10.008, 19.865], [4.709, 7.186, 17.547], [8.295, 6.654, 23.548], [5.63, 1.406, 22.45], [9.438, 1.4, 23.967], [8.294, 3.155, 23.553], [5.777, 10.275, 18.223], [1.79, 3.158, 21.959], [2.233, 3.51, 19.854], [8.594, 5.006, 17.793], [7.046, 3.154, 21.967], [3.476, 0.14, 19.163], [9.766, 3.158, 22.163], [8.329, 6.542, 13.743], [7.083, 10.27, 19.826], [9.76, 10.154, 22.15], [6.999, 8.404, 23.917], [10.075, 1.667, 18.479], [1.79, 10.151, 21.958], [1.794, 6.653, 21.958], [7.036, 3.146, 19.889], [8.15, 6.854, 20.068], [4.184, 1.408, 23.971], [5.1, 5.353, 18.408], [3.042, 6.653, 23.546], [3.043, 5.239, 19.079], [2.523, 3.588, 16.474], [1.274, 6.717, 19.534], [1.206, 7.494, 17.53], [9.778, 6.42, 18.943], [1.738, 3.064, 14.767], [0.381, 4.908, 22.444], [4.436, 4.362, 16.595], [1.747, 8.406, 23.915], [0.466, 8.42, 20.358], [9.074, 0.305, 17.267], [8.294, 10.153, 23.547], [6.996, 1.408, 23.926], [4.667, 8.239, 15.582], [7.018, 6.4, 18.535], [4.187, 4.9, 23.966], [0.38, 8.407, 22.44], [5.628, 8.405, 22.447], [5.675, 1.869, 16.903], [4.037, 2.709, 18.826], [8.396, 4.584, 19.905], [3.12, 1.467, 16.681], [5.617, 4.703, 20.285], [5.911, 1.437, 20.385], [0.953, 0.09, 18.067], [1.714, 5.398, 16.092], [8.897, 8.527, 15.737], [9.244, 10.151, 15.729], [6.126, 2.792, 14.425], [5.711, 8.58, 20.297], [0.784, 6.819, 16.045], [3.357, 9.255, 16.786], [8.38, 1.468, 19.594], [0.998, 7.858, 14.672], [9.637, 6.165, 16.271], [6.641, 3.902, 17.994], [8.083, 0.447, 14.825], [4.463, 1.318, 17.921], [6.508, 7.513, 15.394], [1.99, 10.434, 16.553], [1.403, 3.025, 18.109], [6.132, 3.63, 16.081], [3.588, 6.996, 14.57], [8.188, 3.542, 12.897], [2.786, 8.187, 19.671], [8.011, 6.721, 15.263], [0.912, 9.469, 13.552], [6.341, 0.631, 14.177]]}, "structure_after_r2SCAN": {"cell_angstrom": [10.5, 10.5, 29.0], "elements": "O Si Si O O Si Si O O Si O O O O O O Si Si O O O O O Si O O O O O Si O O Si Si Si O O O O O Si O Si O O Si O Si O O O O O O Si Si Si O Si O Si O O O O O Si Si Si O O O O O Hf O O O O O Hf O Hf O Hf O O O O Hf O O O O O Hf O Hf Hf O Hf O O Hf Hf O O O O Hf O O Hf O O Hf Hf O Hf Hf O Hf Hf O O O Hf O O O O Hf O Hf O O Hf Hf O O O O O O O O O V O O V O O O O O O V O Ga O Ga O O O V Ga Ga", "tags": "100010010110110111110011000011111010011100101100100110011100101100100111222212212121221211222221122221211212112212211212111111212112211222111111111111111111111111111111", "positions_angstrom": [[0.334, 3.523, 12.316], [0.858, 0.258, 6.415], [0.683, 7.931, 6.068], [0.767, 7.976, 7.698], [5.772, 3.871, 11.612], [5.648, 7.048, 6.322], [1.409, 3.101, 6.48], [4.87, 5.944, 12.709], [6.904, 7.275, 5.27], [2.875, 1.138, 11.641], [0.477, 7.793, 11.527], [8.52, 2.298, 7.943], [0.391, 10.799, 15.058], [6.633, 1.567, 12.452], [2.857, 6.079, 7.787], [2.173, 10.505, 12.55], [3.388, 6.438, 13.085], [6.682, 3.146, 12.74], [9.409, 5.423, 11.208], [2.126, 8.698, 9.753], [10.346, 3.455, 6.222], [1.143, 9.414, 5.533], [2.863, 2.556, 12.494], [9.794, 8.859, 11.164], [4.306, 6.373, 5.666], [8.108, 4.556, 6.721], [7.948, 8.412, 7.354], [8.141, 2.042, 5.47], [8.509, 7.973, 10.816], [7.725, 2.639, 9.326], [8.852, 2.927, 10.475], [1.934, 6.052, 10.148], [5.47, 5.438, 11.291], [8.178, 8.204, 5.734], [5.23, 0.735, 9.678], [1.36, 10.481, 7.938], [1.685, 6.778, 5.54], [2.071, 1.583, 10.285], [4.127, 1.492, 8.675], [2.988, 7.57, 12.007], [8.206, 0.493, 6.023], [6.148, 6.028, 7.47], [9.363, 3.882, 11.704], [6.993, 0.261, 7.118], [2.379, 5.158, 13.02], [1.904, 7.516, 10.836], [1.627, 2.932, 8.068], [8.802, 3.104, 6.546], [10.155, 9.564, 9.734], [5.395, 8.51, 7.051], [6.852, 3.969, 8.972], [5.863, 9.78, 9.174], [4.546, 5.914, 10.04], [9.749, 0.4, 6.538], [2.838, 5.842, 6.193], [2.796, 2.392, 9.08], [8.326, 6.405, 10.513], [6.865, 6.145, 11.072], [6.639, 9.308, 7.787], [1.596, 1.596, 5.847], [1.782, 3.631, 13.074], [2.412, 4.269, 5.908], [9.735, 9.836, 12.438], [6.612, 1.584, 9.774], [9.667, 7.594, 5.544], [8.064, 9.692, 5.028], [3.173, 5.454, 9.284], [0.899, 9.18, 8.789], [7.376, 5.182, 8.039], [8.381, 6.096, 8.917], [4.364, 0.658, 11.091], [3.342, 3.864, 9.496], [4.218, 7.276, 21.868], [3.888, 9.025, 23.679], [2.739, 10.776, 23.253], [6.697, 5.526, 23.633], [9.074, 3.771, 17.334], [9.141, 9.029, 23.676], [6.739, 10.779, 21.674], [7.23, 5.572, 15.677], [0.076, 2.026, 22.147], [4.911, 10.362, 14.553], [5.332, 5.525, 22.155], [8.099, 9.37, 19.587], [2.742, 3.776, 23.251], [1.444, 5.531, 23.629], [0.545, 5.456, 20.05], [6.745, 7.27, 21.672], [0.482, 2.036, 19.987], [4.168, 9.339, 18.504], [4.215, 3.776, 21.86], [4.214, 10.779, 21.869], [9.466, 7.28, 21.864], [1.443, 2.026, 23.619], [9.14, 5.531, 23.68], [1.446, 10.599, 19.594], [4.518, 7.734, 17.319], [7.995, 7.276, 23.256], [5.33, 2.028, 22.158], [9.138, 2.022, 23.675], [7.994, 3.777, 23.262], [5.536, 10.805, 17.973], [1.49, 3.78, 21.667], [1.944, 4.12, 19.586], [8.363, 5.577, 17.541], [6.746, 3.777, 21.675], [3.252, 0.71, 18.935], [9.466, 3.78, 21.871], [8.216, 7.054, 13.496], [6.845, 10.853, 19.551], [9.46, 10.776, 21.858], [6.699, 9.026, 23.625], [9.818, 2.212, 18.22], [1.49, 10.773, 21.666], [1.494, 7.276, 21.667], [6.831, 3.732, 19.619], [7.845, 7.449, 19.782], [3.884, 2.031, 23.679], [4.845, 5.882, 18.138], [2.742, 7.275, 23.254], [2.767, 5.824, 18.79], [2.39, 4.012, 16.318], [0.989, 7.319, 19.264], [1.012, 7.923, 17.265], [9.492, 7.035, 18.66], [1.64, 3.306, 14.666], [0.081, 5.53, 22.152], [4.264, 4.88, 16.316], [1.447, 9.028, 23.624], [0.192, 9.044, 20.065], [8.812, 0.766, 17.122], [7.993, 10.775, 23.255], [6.696, 2.03, 23.634], [4.45, 8.64, 15.388], [6.783, 6.957, 18.226], [3.886, 5.522, 23.674], [0.08, 9.03, 22.148], [5.328, 9.027, 22.155], [5.521, 2.429, 16.797], [3.73, 3.373, 18.549], [8.151, 5.201, 19.676], [3.006, 1.931, 16.516], [5.366, 5.305, 20.011], [5.598, 2.051, 20.039], [0.751, 0.675, 17.787], [1.513, 5.766, 15.838], [8.743, 8.914, 15.658], [9.081, 10.542, 15.618], [6.048, 3.133, 14.295], [5.452, 9.151, 20.032], [0.607, 7.19, 15.804], [3.098, 9.692, 16.554], [8.122, 2.051, 19.379], [0.882, 8.208, 14.46], [9.454, 6.577, 15.991], [6.426, 4.488, 17.752], [7.928, 0.748, 14.659], [4.304, 1.895, 17.804], [6.334, 8.036, 15.086], [1.826, 10.956, 16.306], [1.128, 3.546, 17.868], [5.959, 4.132, 15.845], [3.494, 7.223, 14.483], [8.191, 3.752, 12.833], [2.517, 8.775, 19.411], [7.826, 7.212, 15.005], [0.762, 9.795, 13.423], [6.171, 0.958, 14.06]]}, "run_times": ["melt and quench of 2 cells with the learned potential PET-MAD, 64 runs (168 atoms): 2,579 to 6,578 s each on 4 vCPUs (AMD EPYC, Intel Xeon).", "r²SCAN relaxation, 128 runs (168 atoms): 126 to 1,663 s each on 16 vCPUs (AMD EPYC, Intel Xeon).", "HSE06 single point, 4 runs (168 atoms): 616 to 1,709 s each on 16 vCPUs (AMD EPYC, Intel Xeon)."]}